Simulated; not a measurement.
{"formula": "Mg5IrAu", "space_group": "P4/mmm", "property": "optical response and colour of a metal", "method": {"name": "r²SCAN", "program": "dft", "known_error": "In our tests on 21 metals, its reflectance near 633 nm missed the measured one by 4 percentage points in the median, but by 19 to 28 in copper, TiN and AuAl₂, and in an earlier test by 38 in VN."}, "notes": ["The spectrum is that of independent particles, without local fields or spin–orbit coupling. The free electrons' damping isn't calculated, but taken as 0.1 eV. The transitions between bands are smeared by 0.1 eV, and their lifetimes, which would smooth peaks and dips, are left out.", "A reflectance is a flat surface's at normal incidence, and the colour is that of its mirror reflection in daylight. They and ε are means over polarisations. The film is free-standing and has that mean ε, and the sunlight is AM1.5G. The sphere is far smaller than the wavelength, and a value for a range is a mean over photon energy. The dip is the lowest clear local minimum from 390 to 750 nm, and its place is only rough.", "The lowest plasmon is taken as the first energy at which ε₁ rises through zero with an ε₂ under 2, or under 5 if that zero is sharp. The strongest peak of energy loss can lie far higher. Over 8 eV ε₁ often grazes zero, so the plasmon can be many eV wide, and another zero could have counted. Its energy hasn't been tested against measurement."], "values": {"unscreened_plasma_energy_of_free_electrons_eV": 5.77, "least_unscreened_plasma_energy_over_polarisations_eV": 5.31, "polarisation_of_plasmon_and_onset": "across c", "lowest_plasmon_eV": 12.56, "interband_onset_eV": null, "reflectance_percent": {"450 nm": 58, "550 nm": 63, "633 nm": 69, "650 nm": 70}, "permittivity_at_633_nm": {"ε1": -12, "ε2": 14}, "dip_in_reflectance": {"wavelength_nm": 480, "reflectance_percent": 55}, "interband_ε2": {"0.5 eV": 39, "0.75 eV": 31, "1 eV": 34, "1.25 eV": 34, "1.5 eV": 25, "2 eV": 13, "3 eV": 11, "5 eV": 2.7}, "plasmonic_quality_−ε1/ε2_at_633_nm": 0.83, "colour_CIELAB": {"L*": 83, "a*": 3, "b*": 5, "C*": 6}, "sunlight_absorbed_by_an_opaque_piece_percent": 31, "daylight_through_a_10_nm_film_percent": 31, "width_of_hyperbolic_range_eV": 0.0, "absorption_of_a_small_sphere_in_water_um2_per_um3": {"400 to 700 nm": 19, "700 to 1350 nm": 4.0}, "mean_interband_ε2_from_800_to_2500_nm": 32}, "structure": {"cell": {"a": 4.555, "c": 6.444}, "sites": [["Mg", "1a", 0, 0, 0], ["Mg", "4i", 0, 0.5, 0.2819], ["Ir", "1b", 0, 0, 0.5], ["Au", "1c", 0.5, 0.5, 0]], "relaxed_in": "r²SCAN", "starting_structure": "a calculated one from the Alexandria database"}, "ground_state": {"method": "r²SCAN", "program": "dft", "energy_above_hull_meV_per_atom": 51, "magnetic_order": "none"}, "notes_on_the_results": {"notes": ["The free electrons' plasma energy is 5.77 eV (6.0 across c and 5.3 along c). The plasmon is given for light polarised across c, where the crystal conducts best. With the transitions between bands, the lowest plasmon lies at 12.56 eV, where that polarisation's ε₁ rises through zero and ε₂, with the free electrons' part, is 0.95.", "Up to 8 eV, the mean ε₂ of the transitions between bands has a local peak of 3.4 at 6.2 eV. For light polarised across c, the ε₂ of the transitions between bands is already over 1 at 0.3 eV, the lowest energy that is looked at, so no onset is given. A clear window, in which it stays under 1 just above the plasmon, is looked for only where the plasmon lies under 5 eV.", "Between 0.5 and 5 eV, a small sphere of it in water absorbs with its most prominent peak at 4.68 eV, where its cross-section for each volume is 170 μm² per μm³ and ε is −2.8 + 2.6i for the polarisation that absorbs most. The sphere's plasmon needs ε₁ near −3.5 and a small ε₂."]}, "run_times": {"this_property": ["r²SCAN single point with independent-particle optics (7 atoms, 490 k-points, 245-point k-mesh for the optics, 90 bands, k·p interpolation between the k-points): 45 s on 4 vCPUs (AMD EPYC)."]}}